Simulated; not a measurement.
{"formula": "Y4SeS5", "space_group": "Immm", "property": "refractive index and optical absorption", "method": {"name": "r²SCAN+rVV10 by independent particles, moved to HSE06's gap, without excitons, local fields, phonons or spin–orbit coupling", "program": "dft", "known_error": "In our tests on 54 crystals with direct gaps over 1.2 eV, it missed the refractive index measured below the gap by 3% on average, while Abbe numbers were about a quarter too high, and absorption near the edge was often only half the measured."}, "notes": ["The onsets share the error of HSE06's gap. In our tests on 150 semiconductors to which it gave 1 to 4 eV, HSE06 missed the measured gap by 0.3 eV on average, and was up to about 1 eV too narrow in ionic ones."], "caution": "Some of these results are doubtful; see the notes after them.", "structure": {"cell": {"a": 4.047, "b": 7.531, "c": 16.096}, "sites": [["Y", "4g", 0, 0.2385, 0], ["Y", "4i", 0, 0, 0.2893], ["Se", "2c", 0.5, 0.5, 0], ["S", "2b", 0, 0.5, 0.5], ["S", "8l", 0, 0.2632, 0.1659]], "relaxed_in": "r²SCAN+rVV10", "starting_structure": "a calculated one from the Alexandria database"}, "values": {"refractive_index_at_long_wavelengths": 2.47, "electronic_permittivity": 6.09, "refractive_index_at_589_nm": 2.64, "refractive_index_at_589_nm_by_polarisation": {"along a": 2.6, "along b": 2.72, "along c": 2.59}, "birefringence_at_long_wavelengths": 0.062, "birefringence_at_589_nm": 0.13, "abbe_number": null, "onset_of_direct_absorption_at_1_per_μm_eV": 2.37, "onset_above_band_gap_eV": 1.15, "onset_of_direct_absorption_at_10_per_μm_eV": 3.82, "direct_absorption_at_589_nm_per_μm": 0.44, "efficiency_of_an_ideal_solar_cell_0.5_μm_thick_by_direct_absorption_percent": 11.7}, "ground_state": {"method": "r²SCAN+rVV10", "program": "dft", "energy_above_hull_meV_per_atom": 64, "magnetic_order": "none"}, "notes_on_the_results": {"notes": ["Every transition is moved up by 0.49 eV, which makes the least direct gap 1.23 eV, as in HSE06. That is also its band gap, to within 0.02 eV.", "The transition across r²SCAN+rVV10's least direct gap, at Γ, is forbidden or nearly so: its Kane energy 2|p|²/m is under 0.01 eV. The first transition at that point whose mean Kane energy is 1 eV or more lies 1.14 eV higher.", "Direct absorption that is under 1 per μm, but can still matter in a thick piece, begins at the least direct gap of 1.23 eV.", "Some polarisation reaches 1 per μm at 1.75 eV, but from 2.08 to 2.35 eV none does, and only at 3.45 eV do they all. By axis, it is first reached at 1.75 eV along a, 2.35 eV along b and 3.45 eV along c. In between, the strongest absorption falls back to 0.92 per μm, at 2.35 eV.", "Up to 8 eV, the mean ε₂, smoothed by 0.1 eV, has peaks of 9.1 at 5.0 eV and 8.2 at 6.7 eV.", "Light of 589 nm lies above the direct gap, so the index there is the real part of a complex one, which we haven't tested and which can change fast with the wavelength. The mean index rises by 0.1146 from 656 to 486 nm, for an Abbe number of 14.3, which doesn't count, since the crystal absorbs at or near those wavelengths.", "Sunlight (AM1.5G) offers 39.2 mA/cm² above the band gap of 1.22 eV, of which a film 500 nm thick on a mirror, with no reflection at its front, absorbs 14.2. With only the radiative loss of a perfect absorber with that gap, a film's efficiency would be 11.7%.", "A weaker band lies below the main absorption, and the onset at 1 per μm may be either's.", "The remaining notes are on the crystal's structure and ground state.", "The crystal's relaxation moved far from the starting structure.", "The crystal's relaxation began in space group C2/m with 10 atoms in the primitive cell, and ended within 0.03 Å of the higher symmetry of space group Immm.", "At its size, the gap in r²SCAN+rVV10 is typically 20 to 40% too narrow, by our tests, and can be under half the real one."]}, "run_times": {"this_property": ["HSE06 single point with band energies (10 atoms, 80 k-points, bands at 5 k-points): 34 s on 16 vCPUs (AMD EPYC).", "r²SCAN+rVV10 single point with independent-particle optics (10 atoms, 135 k-points, 111 bands, k·p interpolation between the k-points): 69 s on 4 vCPUs (AMD EPYC).", "r²SCAN+rVV10 single point with independent-particle optics (10 atoms, 135 k-points, 1 k-point for the optics, 36 empty bands): 31 s on 4 vCPUs (AMD EPYC).", "Together these used 16 vCPU-minutes."]}}